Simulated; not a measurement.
{"material": "amorphous In₀.₆Nb₀.₄O₁.₉ on 4H-SiC", "family": "amorphous insulators on GaN and silicon carbide", "design": {"channel": "4H-SiC", "host": "In", "guest": "Nb", "share": 0.4, "nitrogen": 0}, "what": "one periodic stack of amorphous In₀.₆Nb₀.₄O₁.₉ and 4H-SiC(0001), with two interfaces", "formula": "In20Nb14C120H24O77Si120", "method": "Quenched from the melt with the learned potential PET-MAD, and partly relaxed in r²SCAN with the channel's inner planes held. The barriers use this stack's line-up, HSE06 edges for the channel, and dielectric-dependent PBE0 edges for the vibrating glass. The channel is two mirrored halves, whose backs are capped with hydrogen and face each other across a gap.", "check_against_measurements": {"summary": "Barriers for holes were compared with 18 photoemission values from three groups, mostly of simple oxides on GaN. A change of insulator within one group's values was 0.63 eV off, against 1.03 eV for predicting no change, but among the metal oxides alone it was hardly better than predicting no change. Barriers for electrons failed the same check (1.6 eV off, no better than no change), and oxynitrides, the interface's own dipole and the other properties are unchecked.", "properties": {"barrier for holes": {"bar": "missed, with an error in a change of 0.63 eV, where 0.5 was allowed and predicting no change gives 1.03", "least_change_taken_as_resolved": "0.65 eV"}}, "failed": {"barrier for electrons": "an error in a change of 1.63 eV, against a bar of 0.50 and 1.60 for predicting no change"}}, "known_limit": "Against 12 measured cases on GaN and SiC, ten of this method's conduction edges were within about 0.8 eV, as often high as low. MgO's was about 3 eV too low, and that of an oxide of Al and Ti 1.5 eV too high. So a change in the barrier for electrons between insulators was no better than predicting none.", "caveats": ["By our own rule, a cell is partly crystallised if its cations' strongest Bragg peak is over half a perfect crystal's. Glassy ones have 0.15 to 0.4 of it, and some lie between.", "The hybrid's gaps of these glasses can miss those of real films by about 2 eV either way. Silica's is 9.9 eV against a measured 8.9 (Afanas'ev and Stesmans, 2000), and MgO's barriers on GaN are 2.3 eV for holes and 0.1 for electrons, against a measured 1.2 and 2.8 (Supardan and colleagues, 2019)."], "quench_ps": 13.8, "partly_crystallised": false, "strongest_bragg_peak_of_the_cations": 0.225, "barriers_ev": {"electrons": -1.035, "holes": 2.23}, "r2scan_gap_at_one_k_point_ev": 0.984, "largest_force_left_ev_angstrom": 0.082, "structure_from_learned_potential": {"lattice_angstrom": [[9.228, 5.328, 0.0], [-9.228, 5.328, 0.0], [0.0, 0.0, 46.412]], "sites_fractional": [["Si", 0.0003, 0.5028, 0.5904], ["Si", 0.173, 0.8381, 0.5921], ["Si", 0.002, 0.0025, 0.5898], ["Si", 0.1708, 0.3345, 0.5905], ["Si", 0.333, 0.6668, 0.5919], ["Si", 0.3349, 0.1696, 0.5906], ["Si", 0.5034, 0.5064, 0.5907], ["Si", 0.6693, 0.8351, 0.5901], ["Si", 0.5008, 0.0048, 0.5909], ["Si", 0.6706, 0.3361, 0.5899], ["Si", 0.8334, 0.6664, 0.59], ["Si", 0.8343, 0.1641, 0.5907], ["C", 0.1682, 0.6694, 0.5775], ["C", 0.335, 0.0036, 0.5768], ["C", 0.1689, 0.168, 0.5765], ["C", 0.3352, 0.5022, 0.5771], ["C", 0.5009, 0.8357, 0.5782], ["C", 0.502, 0.3367, 0.5778], ["C", 0.6689, 0.6694, 0.5763], ["C", 0.8349, 0.0001, 0.5761], ["C", 0.6691, 0.168, 0.5772], ["C", 0.8351, 0.5018, 0.576], ["C", 0.0032, 0.8345, 0.5781], ["C", 0.0017, 0.3344, 0.5781], ["Si", 0.167, 0.6674, 0.5368], ["Si", 0.3333, 0.0004, 0.5364], ["Si", 0.1671, 0.1668, 0.5362], ["Si", 0.3336, 0.5005, 0.5365], ["Si", 0.4999, 0.8337, 0.5369], ["Si", 0.5001, 0.3339, 0.5366], ["Si", 0.6669, 0.6671, 0.5361], ["Si", 0.8334, 0.9998, 0.536], ["Si", 0.667, 0.1666, 0.5364], ["Si", 0.8337, 0.5004, 0.5359], ["Si", 0.0008, 0.8334, 0.5368], ["Si", 0.0003, 0.3335, 0.5368], ["C", 0.1667, 0.5, 0.5228], ["C", 0.3333, 0.8333, 0.5228], ["C", 0.1667, 1.0, 0.5228], ["C", 0.3333, 0.3333, 0.5228], ["C", 0.5, 0.6667, 0.5228], ["C", 0.5, 0.1667, 0.5228], ["C", 0.6667, 0.5, 0.5228], ["C", 0.8333, 0.8333, 0.5228], ["C", 0.6667, 1.0, 0.5228], ["C", 0.8333, 0.3333, 0.5228], ["C", 0.0, 0.6667, 0.5228], ["C", 0.0, 0.1667, 0.5228], ["Si", 0.1667, 0.5, 0.482], ["Si", 0.3333, 0.8333, 0.482], ["Si", 0.1667, 1.0, 0.482], ["Si", 0.3333, 0.3333, 0.482], ["Si", 0.5, 0.6667, 0.482], ["Si", 0.5, 0.1667, 0.482], ["Si", 0.6667, 0.5, 0.482], ["Si", 0.8333, 0.8333, 0.482], ["Si", 0.6667, 1.0, 0.482], ["Si", 0.8333, 0.3333, 0.482], ["Si", 0.0, 0.6667, 0.482], ["Si", 0.0, 0.1667, 0.482], ["C", 0.1667, 0.6667, 0.4684], ["C", 0.3333, 0.0, 0.4684], ["C", 0.1667, 0.1667, 0.4684], ["C", 0.3333, 0.5, 0.4684], ["C", 0.5, 0.8333, 0.4684], ["C", 0.5, 0.3333, 0.4684], ["C", 0.6667, 0.6667, 0.4684], ["C", 0.8333, 0.0, 0.4684], ["C", 0.6667, 0.1667, 0.4684], ["C", 0.8333, 0.5, 0.4684], ["C", 0.0, 0.8333, 0.4684], ["C", 0.0, 0.3333, 0.4684], ["Si", 0.1667, 0.6667, 0.4277], ["Si", 0.3333, 0.0, 0.4277], ["Si", 0.1667, 0.1667, 0.4277], ["Si", 0.3333, 0.5, 0.4277], ["Si", 0.5, 0.8333, 0.4277], ["Si", 0.5, 0.3333, 0.4277], ["Si", 0.6667, 0.6667, 0.4277], ["Si", 0.8333, 0.0, 0.4277], ["Si", 0.6667, 0.1667, 0.4277], ["Si", 0.8333, 0.5, 0.4277], ["Si", 0.0, 0.8333, 0.4277], ["Si", 0.0, 0.3333, 0.4277], ["C", 1.0, 0.5, 0.4143], ["C", 0.1667, 0.8333, 0.4143], ["C", 0.0, 0.0, 0.4143], ["C", 0.1667, 0.3333, 0.4143], ["C", 0.3333, 0.6667, 0.4143], ["C", 0.3333, 0.1667, 0.4143], ["C", 0.5, 0.5, 0.4143], ["C", 0.6667, 0.8333, 0.4143], ["C", 0.5, 1.0, 0.4143], ["C", 0.6667, 0.3333, 0.4143], ["C", 0.8333, 0.6667, 0.4143], ["C", 0.8333, 0.1667, 0.4143], ["Si", 1.0, 0.5, 0.3735], ["Si", 0.1667, 0.8333, 0.3735], ["Si", 0.0, 0.0, 0.3735], ["Si", 0.1667, 0.3333, 0.3735], ["Si", 0.3333, 0.6667, 0.3735], ["Si", 0.3333, 0.1667, 0.3735], ["Si", 0.5, 0.5, 0.3735], ["Si", 0.6667, 0.8333, 0.3735], ["Si", 0.5, 1.0, 0.3735], ["Si", 0.6667, 0.3333, 0.3735], ["Si", 0.8333, 0.6667, 0.3735], ["Si", 0.8333, 0.1667, 0.3735], ["C", 0.1667, 0.6667, 0.3599], ["C", 0.3333, 0.0, 0.3599], ["C", 0.1667, 0.1667, 0.3599], ["C", 0.3333, 0.5, 0.3599], ["C", 0.5, 0.8333, 0.3599], ["C", 0.5, 0.3333, 0.3599], ["C", 0.6667, 0.6667, 0.3599], ["C", 0.8333, 0.0, 0.3599], ["C", 0.6667, 0.1667, 0.3599], ["C", 0.8333, 0.5, 0.3599], ["C", 0.0, 0.8333, 0.3599], ["C", 0.0, 0.3333, 0.3599], ["H", 0.1667, 0.6667, 0.3368], ["H", 0.3333, 0.0, 0.3368], ["H", 0.1667, 0.1667, 0.3368], ["H", 0.3333, 0.5, 0.3368], ["H", 0.5, 0.8333, 0.3368], ["H", 0.5, 0.3333, 0.3368], ["H", 0.6667, 0.6667, 0.3368], ["H", 0.8333, 0.0, 0.3368], ["H", 0.6667, 0.1667, 0.3368], ["H", 0.8333, 0.5, 0.3368], ["H", 0.0, 0.8333, 0.3368], ["H", 0.0, 0.3333, 0.3368], ["Si", 0.0043, 0.5031, 0.9996], ["Si", 0.1616, 0.8304, 0.001], ["Si", 0.9968, 0.9995, 0.0015], ["Si", 0.1665, 0.3337, 0.9979], ["Si", 0.3311, 0.6643, 0.9997], ["Si", 0.3273, 0.1628, 0.9971], ["Si", 0.4982, 0.5001, 0.0003], ["Si", 0.6672, 0.8348, 0.9995], ["Si", 0.4952, 0.9971, 0.9976], ["Si", 0.6644, 0.337, 0.9991], ["Si", 0.8323, 0.6688, 1.0], ["Si", 0.8324, 0.1697, 0.9999], ["C", 0.1669, 0.6665, 0.0143], ["C", 0.3317, 0.9999, 0.0123], ["C", 0.1658, 0.1675, 0.0126], ["C", 0.3316, 0.4986, 0.0134], ["C", 0.4989, 0.8333, 0.0124], ["C", 0.4958, 0.3307, 0.0125], ["C", 0.6653, 0.6673, 0.0136], ["C", 0.8309, 0.0023, 0.0139], ["C", 0.6625, 0.1671, 0.0121], ["C", 0.8341, 0.5013, 0.0126], ["C", 0.9965, 0.8328, 0.0146], ["C", 0.0007, 0.3343, 0.0129], ["Si", 0.1667, 0.6663, 0.0544], ["Si", 0.3336, 0.0006, 0.0535], ["Si", 0.1671, 0.1674, 0.0536], ["Si", 0.3328, 0.4995, 0.0539], ["Si", 0.4998, 0.8335, 0.0536], ["Si", 0.4988, 0.3322, 0.0536], ["Si", 0.6664, 0.667, 0.0541], ["Si", 0.8328, 0.0006, 0.0543], ["Si", 0.6655, 0.1666, 0.0535], ["Si", 0.8337, 0.5002, 0.0538], ["Si", 0.9991, 0.8329, 0.0546], ["Si", 0.0005, 0.3335, 0.0538], ["C", 0.1667, 0.5, 0.0677], ["C", 0.3333, 0.8333, 0.0677], ["C", 0.1667, 1.0, 0.0677], ["C", 0.3333, 0.3333, 0.0677], ["C", 0.5, 0.6667, 0.0677], ["C", 0.5, 0.1667, 0.0677], ["C", 0.6667, 0.5, 0.0677], ["C", 0.8333, 0.8333, 0.0677], ["C", 0.6667, 1.0, 0.0677], ["C", 0.8333, 0.3333, 0.0677], ["C", 0.0, 0.6667, 0.0677], ["C", 0.0, 0.1667, 0.0677], ["Si", 0.1667, 0.5, 0.1085], ["Si", 0.3333, 0.8333, 0.1085], ["Si", 0.1667, 1.0, 0.1085], ["Si", 0.3333, 0.3333, 0.1085], ["Si", 0.5, 0.6667, 0.1085], ["Si", 0.5, 0.1667, 0.1085], ["Si", 0.6667, 0.5, 0.1085], ["Si", 0.8333, 0.8333, 0.1085], ["Si", 0.6667, 1.0, 0.1085], ["Si", 0.8333, 0.3333, 0.1085], ["Si", 0.0, 0.6667, 0.1085], ["Si", 0.0, 0.1667, 0.1085], ["C", 0.1667, 0.6667, 0.1221], ["C", 0.3333, 0.0, 0.1221], ["C", 0.1667, 0.1667, 0.1221], ["C", 0.3333, 0.5, 0.1221], ["C", 0.5, 0.8333, 0.1221], ["C", 0.5, 0.3333, 0.1221], ["C", 0.6667, 0.6667, 0.1221], ["C", 0.8333, 0.0, 0.1221], ["C", 0.6667, 0.1667, 0.1221], ["C", 0.8333, 0.5, 0.1221], ["C", 0.0, 0.8333, 0.1221], ["C", 0.0, 0.3333, 0.1221], ["Si", 0.1667, 0.6667, 0.1628], ["Si", 0.3333, 0.0, 0.1628], ["Si", 0.1667, 0.1667, 0.1628], ["Si", 0.3333, 0.5, 0.1628], ["Si", 0.5, 0.8333, 0.1628], ["Si", 0.5, 0.3333, 0.1628], ["Si", 0.6667, 0.6667, 0.1628], ["Si", 0.8333, 0.0, 0.1628], ["Si", 0.6667, 0.1667, 0.1628], ["Si", 0.8333, 0.5, 0.1628], ["Si", 0.0, 0.8333, 0.1628], ["Si", 0.0, 0.3333, 0.1628], ["C", 1.0, 0.5, 0.1762], ["C", 0.1667, 0.8333, 0.1762], ["C", 0.0, 0.0, 0.1762], ["C", 0.1667, 0.3333, 0.1762], ["C", 0.3333, 0.6667, 0.1762], ["C", 0.3333, 0.1667, 0.1762], ["C", 0.5, 0.5, 0.1762], ["C", 0.6667, 0.8333, 0.1762], ["C", 0.5, 1.0, 0.1762], ["C", 0.6667, 0.3333, 0.1762], ["C", 0.8333, 0.6667, 0.1762], ["C", 0.8333, 0.1667, 0.1762], ["Si", 1.0, 0.5, 0.217], ["Si", 0.1667, 0.8333, 0.217], ["Si", 0.0, 0.0, 0.217], ["Si", 0.1667, 0.3333, 0.217], ["Si", 0.3333, 0.6667, 0.217], ["Si", 0.3333, 0.1667, 0.217], ["Si", 0.5, 0.5, 0.217], ["Si", 0.6667, 0.8333, 0.217], ["Si", 0.5, 1.0, 0.217], ["Si", 0.6667, 0.3333, 0.217], ["Si", 0.8333, 0.6667, 0.217], ["Si", 0.8333, 0.1667, 0.217], ["C", 0.1667, 0.6667, 0.2306], ["C", 0.3333, 0.0, 0.2306], ["C", 0.1667, 0.1667, 0.2306], ["C", 0.3333, 0.5, 0.2306], ["C", 0.5, 0.8333, 0.2306], ["C", 0.5, 0.3333, 0.2306], ["C", 0.6667, 0.6667, 0.2306], ["C", 0.8333, 0.0, 0.2306], ["C", 0.6667, 0.1667, 0.2306], ["C", 0.8333, 0.5, 0.2306], ["C", 0.0, 0.8333, 0.2306], ["C", 0.0, 0.3333, 0.2306], ["H", 0.1667, 0.6667, 0.2536], ["H", 0.3333, 0.0, 0.2536], ["H", 0.1667, 0.1667, 0.2536], ["H", 0.3333, 0.5, 0.2536], ["H", 0.5, 0.8333, 0.2536], ["H", 0.5, 0.3333, 0.2536], ["H", 0.6667, 0.6667, 0.2536], ["H", 0.8333, 0.0, 0.2536], ["H", 0.6667, 0.1667, 0.2536], ["H", 0.8333, 0.5, 0.2536], ["H", 0.0, 0.8333, 0.2536], ["H", 0.0, 0.3333, 0.2536], ["O", 0.3135, 0.1497, 0.9615], ["O", 0.7241, 0.3221, 0.8629], ["O", 0.8605, 0.088, 0.8574], ["In", 0.6731, 0.0027, 0.939], ["Nb", 0.8241, 0.5777, 0.8697], ["Nb", 0.8613, 0.0145, 0.6526], ["O", 0.2206, 0.2957, 0.8169], ["O", 0.7202, 0.0311, 0.6789], ["In", 0.2726, 0.0285, 0.8257], ["In", 0.9739, 0.9942, 0.8771], ["Nb", 0.9146, 0.9403, 0.8022], ["O", 0.6981, 0.1697, 0.91], ["O", 0.3184, 0.6491, 0.9648], ["O", 0.3856, 0.1775, 0.7917], ["O", 0.3203, 0.3759, 0.6823], ["O", 0.2789, 0.8395, 0.821], ["O", 0.5455, 0.9943, 0.8618], ["O", 0.3281, 0.6599, 0.6266], ["O", 0.0435, 0.8972, 0.9169], ["Nb", 0.6914, 0.1651, 0.6979], ["In", 0.1715, 0.6027, 0.8358], ["O", 0.6371, 0.0551, 0.7335], ["O", 0.2347, 0.0729, 0.6745], ["In", 0.9752, 0.5155, 0.7126], ["In", 0.6739, 0.5585, 0.7658], ["In", 0.1788, 0.6537, 0.6543], ["O", 0.9864, 0.6263, 0.6735], ["O", 0.6826, 0.8441, 0.9643], ["O", 0.425, 0.734, 0.7395], ["O", 0.0614, 0.9836, 0.8324], ["O", 0.8713, 0.7642, 0.873], ["O", 0.1647, 0.1893, 0.8896], ["In", 0.8909, 0.2785, 0.8757], ["Nb", 0.8774, 0.8498, 0.9373], ["In", 0.2734, 0.2749, 0.9306], ["O", 0.0012, 0.0124, 0.6252], ["O", 0.1902, 0.5734, 0.7007], ["O", 0.2847, 0.3652, 0.7496], ["Nb", 0.8142, 0.4961, 0.6518], ["O", 0.0163, 0.5034, 0.9642], ["In", 0.6864, 0.0043, 0.828], ["O", 0.984, 0.9875, 0.9666], ["O", 0.139, 0.8135, 0.967], ["O", 0.992, 0.512, 0.6257], ["O", 0.5195, 0.6875, 0.6829], ["O", 0.8571, 0.7738, 0.7771], ["O", 0.8498, 0.0642, 0.7913], ["Nb", 0.6324, 0.6674, 0.6558], ["O", 0.2099, 0.6061, 0.7894], ["O", 0.6387, 0.1485, 0.8067], ["O", 0.4888, 0.3672, 0.9122], ["Nb", 0.5439, 0.1431, 0.8795], ["O", 0.6808, 0.5299, 0.6723], ["O", 0.0702, 0.3966, 0.8509], ["O", 0.6626, 0.5227, 0.8437], ["O", 0.3299, 0.1675, 0.6265], ["O", 0.3637, 0.5853, 0.8476], ["O", 0.7943, 0.5013, 0.9105], ["O", 0.4884, 0.9868, 0.9617], ["In", 0.3706, 0.527, 0.7178], ["O", 0.5178, 0.1369, 0.6823], ["O", 0.823, 0.6735, 0.9644], ["O", 0.2228, 0.71, 0.9155], ["O", 0.6006, 0.6158, 0.7313], ["Nb", 0.6337, 0.5038, 0.9348], ["In", 0.2653, 0.9187, 0.9346], ["O", 0.6822, 0.8352, 0.6257], ["O", 0.6928, 0.6819, 0.9192], ["O", 0.8314, 0.139, 0.6255], ["Nb", 0.2144, 0.231, 0.658], ["Nb", 0.2629, 0.254, 0.782], ["O", 0.1728, 0.3419, 0.9625], ["O", 0.313, 0.8542, 0.6781], ["O", 0.9849, 0.6035, 0.8504], ["O", 0.0049, 0.3945, 0.9124], ["In", 0.5942, 0.3272, 0.8171], ["O", 0.0566, 0.7295, 0.7303], ["O", 0.8128, 0.3458, 0.6773], ["O", 0.5041, 0.471, 0.7955], ["O", 0.8299, 0.972, 0.9153], ["O", 0.8199, 0.6503, 0.6253], ["O", 0.3298, 0.9081, 0.7597], ["O", 0.8351, 0.3164, 0.7297], ["O", 0.4892, 0.0204, 0.6259], ["In", 0.5496, 0.6331, 0.8259], ["O", 0.5303, 0.8175, 0.8021], ["O", 0.3867, 0.0554, 0.9037], ["O", 0.5151, 0.5307, 0.6257], ["O", 0.863, 0.9513, 0.7259], ["In", 0.992, 0.8785, 0.7395], ["O", 0.024, 0.1578, 0.6731], ["Nb", 0.3554, 0.7938, 0.7865], ["In", 0.8346, 0.3544, 0.939], ["In", 0.2778, 0.7909, 0.7211], ["O", 0.7238, 0.4049, 0.7788], ["O", 0.5041, 0.4967, 0.965], ["In", 0.2424, 0.3748, 0.8645], ["O", 0.0985, 0.052, 0.7733], ["O", 0.1961, 0.8515, 0.6275], ["O", 0.1841, 0.3267, 0.6255], ["O", 0.7533, 0.8283, 0.8263], ["O", 0.6707, 0.3594, 0.9632], ["O", 0.4397, 0.1898, 0.8497], ["O", 0.8263, 0.1771, 0.9645], ["In", 0.646, 0.8363, 0.726], ["In", 0.7377, 0.2136, 0.7681], ["O", 0.687, 0.3489, 0.6249], ["Nb", 0.357, 0.0184, 0.655], ["Nb", 0.1892, 0.5435, 0.9328], ["O", 0.2866, 0.4715, 0.9103], ["O", 0.8115, 0.8339, 0.6694]]}, "structure_after_r2scan": {"lattice_angstrom": [[9.228, 5.328, 0.0], [-9.228, 5.328, 0.0], [0.0, 0.0, 46.412]], "sites_fractional": [["Si", 0.9997, 0.501, 0.5903], ["Si", 0.1727, 0.8366, 0.592], ["Si", 0.0026, 0.0017, 0.5898], ["Si", 0.1711, 0.3335, 0.5906], ["Si", 0.3333, 0.6656, 0.5919], ["Si", 0.3349, 0.1683, 0.5907], ["Si", 0.5033, 0.5054, 0.5907], ["Si", 0.6694, 0.8343, 0.5902], ["Si", 0.5006, 0.0038, 0.5909], ["Si", 0.6706, 0.3345, 0.5899], ["Si", 0.833, 0.6652, 0.5902], ["Si", 0.834, 0.163, 0.5907], ["C", 0.168, 0.668, 0.5777], ["C", 0.3347, 0.0024, 0.5769], ["C", 0.1691, 0.1672, 0.5767], ["C", 0.3353, 0.5012, 0.5772], ["C", 0.5011, 0.835, 0.5784], ["C", 0.5022, 0.3357, 0.5781], ["C", 0.669, 0.6686, 0.5765], ["C", 0.8352, 0.9993, 0.5763], ["C", 0.669, 0.167, 0.5773], ["C", 0.8347, 0.5008, 0.5761], ["C", 0.0028, 0.8334, 0.5784], ["C", 0.0018, 0.3333, 0.5783], ["Si", 0.1669, 0.6671, 0.5367], ["Si", 0.3332, 0.0002, 0.5363], ["Si", 0.1672, 0.1667, 0.5361], ["Si", 0.3336, 0.5002, 0.5365], ["Si", 0.5, 0.8335, 0.5369], ["Si", 0.5001, 0.3337, 0.5366], ["Si", 0.667, 0.667, 0.5361], ["Si", 0.8334, 0.9996, 0.536], ["Si", 0.667, 0.1664, 0.5364], ["Si", 0.8336, 0.5002, 0.5359], ["Si", 0.0006, 0.833, 0.5367], ["Si", 0.0003, 0.3332, 0.5367], ["C", 0.1667, 0.5, 0.5228], ["C", 0.3333, 0.8333, 0.5228], ["C", 0.1667, 1.0, 0.5228], ["C", 0.3333, 0.3333, 0.5228], ["C", 0.5, 0.6667, 0.5228], ["C", 0.5, 0.1667, 0.5228], ["C", 0.6667, 0.5, 0.5228], ["C", 0.8333, 0.8333, 0.5228], ["C", 0.6667, 1.0, 0.5228], ["C", 0.8333, 0.3333, 0.5228], ["C", 0.0, 0.6667, 0.5228], ["C", 0.0, 0.1667, 0.5228], ["Si", 0.1667, 0.5, 0.482], ["Si", 0.3333, 0.8333, 0.482], ["Si", 0.1667, 1.0, 0.482], ["Si", 0.3333, 0.3333, 0.482], ["Si", 0.5, 0.6667, 0.482], ["Si", 0.5, 0.1667, 0.482], ["Si", 0.6667, 0.5, 0.482], ["Si", 0.8333, 0.8333, 0.482], ["Si", 0.6667, 1.0, 0.482], ["Si", 0.8333, 0.3333, 0.482], ["Si", 0.0, 0.6667, 0.482], ["Si", 0.0, 0.1667, 0.482], ["C", 0.1667, 0.6667, 0.4684], ["C", 0.3333, 0.0, 0.4684], ["C", 0.1667, 0.1667, 0.4684], ["C", 0.3333, 0.5, 0.4684], ["C", 0.5, 0.8333, 0.4684], ["C", 0.5, 0.3333, 0.4684], ["C", 0.6667, 0.6667, 0.4684], ["C", 0.8333, 0.0, 0.4684], ["C", 0.6667, 0.1667, 0.4684], ["C", 0.8333, 0.5, 0.4684], ["C", 0.0, 0.8333, 0.4684], ["C", 0.0, 0.3333, 0.4684], ["Si", 0.1667, 0.6667, 0.4277], ["Si", 0.3333, 0.0, 0.4277], ["Si", 0.1667, 0.1667, 0.4277], ["Si", 0.3333, 0.5, 0.4277], ["Si", 0.5, 0.8333, 0.4277], ["Si", 0.5, 0.3333, 0.4277], ["Si", 0.6667, 0.6667, 0.4277], ["Si", 0.8333, 0.0, 0.4277], ["Si", 0.6667, 0.1667, 0.4277], ["Si", 0.8333, 0.5, 0.4277], ["Si", 0.0, 0.8333, 0.4277], ["Si", 0.0, 0.3333, 0.4277], ["C", 1.0, 0.5, 0.4143], ["C", 0.1667, 0.8333, 0.4143], ["C", 0.0, 0.0, 0.4143], ["C", 0.1667, 0.3333, 0.4143], ["C", 0.3333, 0.6667, 0.4143], ["C", 0.3333, 0.1667, 0.4143], ["C", 0.5, 0.5, 0.4143], ["C", 0.6667, 0.8333, 0.4143], ["C", 0.5, 1.0, 0.4143], ["C", 0.6667, 0.3333, 0.4143], ["C", 0.8333, 0.6667, 0.4143], ["C", 0.8333, 0.1667, 0.4143], ["Si", 1.0, 0.5, 0.3735], ["Si", 0.1667, 0.8333, 0.3735], ["Si", 0.0, 0.0, 0.3735], ["Si", 0.1667, 0.3333, 0.3735], ["Si", 0.3333, 0.6667, 0.3735], ["Si", 0.3333, 0.1667, 0.3735], ["Si", 0.5, 0.5, 0.3735], ["Si", 0.6667, 0.8333, 0.3735], ["Si", 0.5, 1.0, 0.3735], ["Si", 0.6667, 0.3333, 0.3735], ["Si", 0.8333, 0.6667, 0.3735], ["Si", 0.8333, 0.1667, 0.3735], ["C", 0.1667, 0.6667, 0.3599], ["C", 0.3333, 0.0, 0.3599], ["C", 0.1667, 0.1667, 0.3599], ["C", 0.3333, 0.5, 0.3599], ["C", 0.5, 0.8333, 0.3599], ["C", 0.5, 0.3333, 0.3599], ["C", 0.6667, 0.6667, 0.3599], ["C", 0.8333, 0.0, 0.3599], ["C", 0.6667, 0.1667, 0.3599], ["C", 0.8333, 0.5, 0.3599], ["C", 0.0, 0.8333, 0.3599], ["C", 0.0, 0.3333, 0.3599], ["H", 0.1667, 0.6667, 0.3368], ["H", 0.3333, 0.0, 0.3368], ["H", 0.1667, 0.1667, 0.3368], ["H", 0.3333, 0.5, 0.3368], ["H", 0.5, 0.8333, 0.3368], ["H", 0.5, 0.3333, 0.3368], ["H", 0.6667, 0.6667, 0.3368], ["H", 0.8333, 0.0, 0.3368], ["H", 0.6667, 0.1667, 0.3368], ["H", 0.8333, 0.5, 0.3368], ["H", 0.0, 0.8333, 0.3368], ["H", 0.0, 0.3333, 0.3368], ["Si", 0.0036, 0.5013, 0.9997], ["Si", 0.1605, 0.8289, 0.0011], ["Si", 0.9963, 0.9981, 0.0017], ["Si", 0.1656, 0.332, 0.9984], ["Si", 0.3303, 0.6627, 0.0001], ["Si", 0.327, 0.1611, 0.9976], ["Si", 0.4976, 0.4987, 0.0008], ["Si", 0.6667, 0.8327, 0.9999], ["Si", 0.4948, 0.9953, 0.998], ["Si", 0.6639, 0.3356, 0.9993], ["Si", 0.8316, 0.6669, 0.0004], ["Si", 0.8315, 0.1679, 1.0], ["C", 0.1662, 0.6654, 0.0142], ["C", 0.331, 0.998, 0.0124], ["C", 0.1651, 0.1659, 0.0127], ["C", 0.3312, 0.4975, 0.0135], ["C", 0.4985, 0.8316, 0.0124], ["C", 0.4955, 0.3295, 0.0126], ["C", 0.6648, 0.6657, 0.0137], ["C", 0.8308, 0.0011, 0.0139], ["C", 0.6621, 0.1659, 0.012], ["C", 0.8338, 0.4999, 0.0126], ["C", 0.9961, 0.8316, 0.0146], ["C", 0.9998, 0.3328, 0.0129], ["Si", 0.1665, 0.6661, 0.0544], ["Si", 0.3334, 0.0001, 0.0536], ["Si", 0.1668, 0.167, 0.0538], ["Si", 0.3327, 0.4993, 0.0541], ["Si", 0.4996, 0.833, 0.0537], ["Si", 0.4988, 0.3319, 0.0537], ["Si", 0.6663, 0.6667, 0.0543], ["Si", 0.8328, 0.0004, 0.0543], ["Si", 0.6653, 0.1664, 0.0536], ["Si", 0.8337, 0.5, 0.0539], ["Si", 0.999, 0.8327, 0.0547], ["Si", 0.0003, 0.3331, 0.0539], ["C", 0.1667, 0.5, 0.0677], ["C", 0.3333, 0.8333, 0.0677], ["C", 0.1667, 1.0, 0.0677], ["C", 0.3333, 0.3333, 0.0677], ["C", 0.5, 0.6667, 0.0677], ["C", 0.5, 0.1667, 0.0677], ["C", 0.6667, 0.5, 0.0677], ["C", 0.8333, 0.8333, 0.0677], ["C", 0.6667, 1.0, 0.0677], ["C", 0.8333, 0.3333, 0.0677], ["C", 0.0, 0.6667, 0.0677], ["C", 0.0, 0.1667, 0.0677], ["Si", 0.1667, 0.5, 0.1085], ["Si", 0.3333, 0.8333, 0.1085], ["Si", 0.1667, 1.0, 0.1085], ["Si", 0.3333, 0.3333, 0.1085], ["Si", 0.5, 0.6667, 0.1085], ["Si", 0.5, 0.1667, 0.1085], ["Si", 0.6667, 0.5, 0.1085], ["Si", 0.8333, 0.8333, 0.1085], ["Si", 0.6667, 1.0, 0.1085], ["Si", 0.8333, 0.3333, 0.1085], ["Si", 0.0, 0.6667, 0.1085], ["Si", 0.0, 0.1667, 0.1085], ["C", 0.1667, 0.6667, 0.1221], ["C", 0.3333, 0.0, 0.1221], ["C", 0.1667, 0.1667, 0.1221], ["C", 0.3333, 0.5, 0.1221], ["C", 0.5, 0.8333, 0.1221], ["C", 0.5, 0.3333, 0.1221], ["C", 0.6667, 0.6667, 0.1221], ["C", 0.8333, 0.0, 0.1221], ["C", 0.6667, 0.1667, 0.1221], ["C", 0.8333, 0.5, 0.1221], ["C", 0.0, 0.8333, 0.1221], ["C", 0.0, 0.3333, 0.1221], ["Si", 0.1667, 0.6667, 0.1628], ["Si", 0.3333, 0.0, 0.1628], ["Si", 0.1667, 0.1667, 0.1628], ["Si", 0.3333, 0.5, 0.1628], ["Si", 0.5, 0.8333, 0.1628], ["Si", 0.5, 0.3333, 0.1628], ["Si", 0.6667, 0.6667, 0.1628], ["Si", 0.8333, 0.0, 0.1628], ["Si", 0.6667, 0.1667, 0.1628], ["Si", 0.8333, 0.5, 0.1628], ["Si", 0.0, 0.8333, 0.1628], ["Si", 0.0, 0.3333, 0.1628], ["C", 1.0, 0.5, 0.1762], ["C", 0.1667, 0.8333, 0.1762], ["C", 0.0, 0.0, 0.1762], ["C", 0.1667, 0.3333, 0.1762], ["C", 0.3333, 0.6667, 0.1762], ["C", 0.3333, 0.1667, 0.1762], ["C", 0.5, 0.5, 0.1762], ["C", 0.6667, 0.8333, 0.1762], ["C", 0.5, 1.0, 0.1762], ["C", 0.6667, 0.3333, 0.1762], ["C", 0.8333, 0.6667, 0.1762], ["C", 0.8333, 0.1667, 0.1762], ["Si", 1.0, 0.5, 0.217], ["Si", 0.1667, 0.8333, 0.217], ["Si", 0.0, 0.0, 0.217], ["Si", 0.1667, 0.3333, 0.217], ["Si", 0.3333, 0.6667, 0.217], ["Si", 0.3333, 0.1667, 0.217], ["Si", 0.5, 0.5, 0.217], ["Si", 0.6667, 0.8333, 0.217], ["Si", 0.5, 1.0, 0.217], ["Si", 0.6667, 0.3333, 0.217], ["Si", 0.8333, 0.6667, 0.217], ["Si", 0.8333, 0.1667, 0.217], ["C", 0.1667, 0.6667, 0.2306], ["C", 0.3333, 0.0, 0.2306], ["C", 0.1667, 0.1667, 0.2306], ["C", 0.3333, 0.5, 0.2306], ["C", 0.5, 0.8333, 0.2306], ["C", 0.5, 0.3333, 0.2306], ["C", 0.6667, 0.6667, 0.2306], ["C", 0.8333, 0.0, 0.2306], ["C", 0.6667, 0.1667, 0.2306], ["C", 0.8333, 0.5, 0.2306], ["C", 0.0, 0.8333, 0.2306], ["C", 0.0, 0.3333, 0.2306], ["H", 0.1667, 0.6667, 0.2536], ["H", 0.3333, 0.0, 0.2536], ["H", 0.1667, 0.1667, 0.2536], ["H", 0.3333, 0.5, 0.2536], ["H", 0.5, 0.8333, 0.2536], ["H", 0.5, 0.3333, 0.2536], ["H", 0.6667, 0.6667, 0.2536], ["H", 0.8333, 0.0, 0.2536], ["H", 0.6667, 0.1667, 0.2536], ["H", 0.8333, 0.5, 0.2536], ["H", 0.0, 0.8333, 0.2536], ["H", 0.0, 0.3333, 0.2536], ["O", 0.3139, 0.1462, 0.9619], ["O", 0.7224, 0.3091, 0.8616], ["O", 0.8616, 0.0791, 0.8578], ["In", 0.6727, 0.9972, 0.9392], ["Nb", 0.8227, 0.5673, 0.8698], ["Nb", 0.8609, 0.0124, 0.652], ["O", 0.2286, 0.2838, 0.8181], ["O", 0.7235, 0.0283, 0.6797], ["In", 0.2714, 0.0161, 0.8248], ["In", 0.9738, 0.984, 0.8778], ["Nb", 0.9192, 0.9333, 0.8019], ["O", 0.6996, 0.1641, 0.9096], ["O", 0.3165, 0.6464, 0.965], ["O", 0.3918, 0.1668, 0.7916], ["O", 0.3214, 0.3683, 0.6824], ["O", 0.2789, 0.8264, 0.8207], ["O", 0.5447, 0.9759, 0.8627], ["O", 0.3299, 0.6589, 0.6267], ["O", 0.0402, 0.8913, 0.9163], ["Nb", 0.6884, 0.1562, 0.6992], ["In", 0.1767, 0.5966, 0.837], ["O", 0.6367, 0.0449, 0.734], ["O", 0.2318, 0.067, 0.6744], ["In", 0.9756, 0.5027, 0.7124], ["In", 0.6795, 0.545, 0.7663], ["In", 0.1785, 0.6521, 0.6534], ["O", 0.988, 0.6174, 0.6738], ["O", 0.6816, 0.8396, 0.9645], ["O", 0.4265, 0.725, 0.7404], ["O", 0.0607, 0.9723, 0.8328], ["O", 0.8675, 0.7526, 0.8727], ["O", 0.1626, 0.1809, 0.8905], ["In", 0.8941, 0.2731, 0.8755], ["Nb", 0.8773, 0.8447, 0.9379], ["In", 0.268, 0.2679, 0.9317], ["O", 0.0035, 0.0119, 0.6253], ["O", 0.192, 0.5637, 0.7018], ["O", 0.2834, 0.3567, 0.7502], ["Nb", 0.8142, 0.491, 0.6518], ["O", 0.015, 0.4998, 0.9641], ["In", 0.686, 0.9881, 0.8288], ["O", 0.9847, 0.9846, 0.9666], ["O", 0.1364, 0.8126, 0.9669], ["O", 0.9892, 0.5081, 0.6257], ["O", 0.5264, 0.6847, 0.6843], ["O", 0.862, 0.7627, 0.7778], ["O", 0.8534, 0.0588, 0.7917], ["Nb", 0.6358, 0.6644, 0.6556], ["O", 0.2121, 0.592, 0.7901], ["O", 0.6407, 0.1323, 0.8069], ["O", 0.4822, 0.3631, 0.9128], ["Nb", 0.5444, 0.1279, 0.8794], ["O", 0.6833, 0.5296, 0.6728], ["O", 0.0752, 0.3874, 0.8507], ["O", 0.6619, 0.5102, 0.8431], ["O", 0.3305, 0.1647, 0.6268], ["O", 0.369, 0.5758, 0.8483], ["O", 0.7889, 0.4923, 0.9099], ["O", 0.4872, 0.983, 0.9619], ["In", 0.3701, 0.5166, 0.7182], ["O", 0.5132, 0.1246, 0.6831], ["O", 0.8223, 0.6706, 0.9647], ["O", 0.2241, 0.7067, 0.9157], ["O", 0.5987, 0.6016, 0.7328], ["Nb", 0.6284, 0.4979, 0.9353], ["In", 0.2732, 0.9167, 0.936], ["O", 0.684, 0.8348, 0.6259], ["O", 0.6912, 0.6758, 0.9193], ["O", 0.8304, 0.1374, 0.6256], ["Nb", 0.2126, 0.2257, 0.6577], ["Nb", 0.2771, 0.253, 0.783], ["O", 0.1706, 0.3386, 0.9629], ["O", 0.309, 0.8469, 0.6782], ["O", 0.9864, 0.5899, 0.8522], ["O", 0.0038, 0.3919, 0.9123], ["In", 0.6007, 0.3111, 0.8181], ["O", 0.0546, 0.7154, 0.7309], ["O", 0.8041, 0.343, 0.6794], ["O", 0.5015, 0.4559, 0.7946], ["O", 0.8281, 0.9652, 0.9156], ["O", 0.8181, 0.6475, 0.6258], ["O", 0.326, 0.8937, 0.7597], ["O", 0.839, 0.3039, 0.7306], ["O", 0.4891, 0.019, 0.6261], ["In", 0.5512, 0.6201, 0.8255], ["O", 0.5287, 0.8038, 0.8026], ["O", 0.3902, 0.0479, 0.904], ["O", 0.5151, 0.5293, 0.626], ["O", 0.8622, 0.9379, 0.7279], ["In", 0.9962, 0.8682, 0.7405], ["O", 0.0231, 0.1545, 0.6731], ["Nb", 0.3555, 0.7785, 0.7858], ["In", 0.8329, 0.3491, 0.9391], ["In", 0.278, 0.7805, 0.7209], ["O", 0.7286, 0.3917, 0.7799], ["O", 0.503, 0.4944, 0.9654], ["In", 0.2468, 0.368, 0.866], ["O", 0.1043, 0.0423, 0.7747], ["O", 0.1952, 0.848, 0.6277], ["O", 0.1847, 0.3255, 0.6258], ["O", 0.7549, 0.8185, 0.8257], ["O", 0.67, 0.3576, 0.9632], ["O", 0.4391, 0.1732, 0.8494], ["O", 0.8241, 0.173, 0.9644], ["In", 0.6462, 0.8207, 0.7249], ["In", 0.7484, 0.198, 0.7692], ["O", 0.688, 0.3459, 0.6251], ["Nb", 0.3554, 0.0129, 0.655], ["Nb", 0.1884, 0.5403, 0.9333], ["O", 0.2841, 0.4654, 0.9109], ["O", 0.8134, 0.8326, 0.6693]]}, "definitions": "The barrier for holes is the channel's valence edge less the insulator's, and that for electrons is the insulator's conduction edge less the channel's. By our own rule, the glass's valence edge passes over one filled level for every 20 anions, which in oxides usually puts it 0.2 to 0.7 eV under the highest, and with nitrogen can put it further. Its conduction edge passes over up to as many empty levels that are spread over fewer than ten atoms.", "run_times": ["r²SCAN and HSE06 on the channel's crystal (8 atoms): 8 s on 16 vCPUs (Intel Xeon).", "melt, quench and vibrations of the glass with PET-MAD, 6 runs (110 atoms): 2,254 to 3,776 s each on 4 vCPUs (AMD EPYC).", "r²SCAN relaxation of the glass in the DFT code, 6 runs (110 atoms): 242 to 1,041 s each on 16 vCPUs (Intel Xeon).", "levels of the glass in the DFT code, once with HSE06 and twice with dielectric-dependent PBE0, 6 runs (110 atoms): 307 to 687 s each on 16 vCPUs (AMD EPYC, Intel Xeon).", "melt and quench of the insulator on the channel with PET-MAD, 10 runs (279 atoms): 1,033 to 1,771 s each on 16 vCPUs (AMD EPYC, Intel Xeon).", "r²SCAN relaxation of the stack in the DFT code, 10 runs (375 atoms): 242 to 481 s each on 16 vCPUs (Intel Xeon)."]}